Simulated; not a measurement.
{"material": "amorphous SiO₂/largely crystalline HfO₂ with an oxide layer of 75% In and 25% Ca", "family": "dipole layers between amorphous silica and largely crystalline hafnia", "design": {"dopant": "Ca", "codopant": "In", "share": 75}, "added_cations_1e14_per_cm2": {"Ca": 1.81, "In": 5.44}, "method": "Learned potentials made this structure. NEP89 quenched the two films, and PET-MAD relaxed them, and then, with every mass set to 25 u, melted the middle of the stack at 5000 K, held it at 3200 K for 4.5 ps, cooled it to 1400 K in 9 ps and then to 100 K, and relaxed it. r²SCAN at 500 eV (PAW, Γ point, dipole correction) then relaxed it for up to 12 steps, towards 0.12 eV/Å. Atoms tagged 0 stayed where the potentials put them, and those tagged 2 moved as one body. The undoped stacks' and crystalline oxides' values were calculated beforehand in the DFT code, with the same PAW files. A threshold shift is the vacuum step of a blank, which is the same stack with a layer of HfO₂, less this stack's.", "check_against_measurements": "This method missed its check: for six elements, differences between mean shifts were 0.32 V off, where 0.25 was allowed and predicting no change gives 0.44. That supports a large change's direction, and not its size. The other quantities are unchecked. No measured shift was compared for Ca. No measured shift was compared for In.", "limits": "There is no silicon channel, gate metal or fixed charge, and the layer was put at the interface by hand. The potentials have no explicit long-range electrostatics. PET-MAD's energies favour large dipoles more than r²SCAN's do, so it probably exaggerates differences between layers. The slab's free faces can set its gap. The melt's height is fixed by an assumed volume for each oxide, which the added thickness mostly repeats.", "note": "This is one small glass. Its step scatters from glass to glass by 0.6 to 1.2 V, depending on the layer, so only the mean of many is a prediction. A state's shares are as the DFT code divides it among the atoms, and another division would give other shares.", "zero_of_the_shifts": "The blank only adds HfO₂ to HfO₂, which should shift nothing, yet its vacuum step lies 0.26 ± 0.05 V from that of the stack with no layer, for an unknown cause. So the zero of these shifts is unsure by about that much, and those from the blank were mostly more negative than the measured ones.", "threshold_shift_of_all_cells_V": {"mean": -0.485, "standard_error": 0.079, "cells": 127, "mean_from_the_stack_with_no_layer": -0.219}, "r2SCAN": {"vacuum_step_hafnia_less_silica_eV": 0.421, "slab_gap_eV": 1.099, "highest_filled_state_shares": {"O": 0.95, "Si": 0.0, "Hf": 0.04, "Ca": 0.0, "In": 0.0}, "lowest_empty_state_shares": {"O": 0.52, "Si": 0.05, "Hf": 0.0, "Ca": 0.0, "In": 0.43}, "threshold_shift_V": -2.317, "largest_force_left_eV_per_angstrom": 0.103, "dopants": {"Ca": {"effective_coordination_number": 4.78, "oxygen_bond_angstrom": 2.339, "share_of_its_oxygens_on_Si": 0.75, "share_of_its_oxygens_on_Hf": 0.33}, "In": {"effective_coordination_number": 4.34, "oxygen_bond_angstrom": 2.139, "share_of_its_oxygens_on_Si": 0.71, "share_of_its_oxygens_on_Hf": 0.42}}, "Si_O_Si_bridges": 36, "oxygens_on_one_Si": 24, "O_O_bonds": 0}, "structure_from_the_learned_potentials": {"cell_angstrom": [10.5, 10.5, 29.0], "elements": "O O O O Si Si O Si Si Si Si O O Si O O O O Si O O O Si O O O Si Si O Si Si Si Si O O O O Si O O O Si O Si O O O O Si O O O O O O Si Si O Si O O O O O Si O O O O Si O O Hf O O O O O O O O O O O O O O Hf O Hf O Hf O O Hf O O O O O Hf Hf O Hf O O O O O Hf O Hf Hf Hf O Hf O Hf O Hf O O O O O O Hf Hf Hf O Hf O O O Hf Hf Hf O O O O Hf Hf O O Ca In O In O In O O O In O Ca O O In O In O", "tags": "1110011010111111010010010010010001010111011110111000001101001110101001011121111211222112221122121211212122222221122212121212111222121121211211121111111111111111111", "positions_angstrom": [[1.711, 3.636, 13.594], [0.83, 6.099, 13.489], [3.174, 7.941, 10.251], [1.158, 9.436, 7.326], [10.282, 9.322, 8.132], [7.541, 5.955, 14.128], [4.43, 9.082, 14.93], [3.871, 9.848, 6.64], [1.593, 0.118, 12.055], [7.702, 5.45, 6.592], [3.51, 9.481, 9.831], [1.821, 5.008, 11.228], [0.452, 6.778, 9.953], [0.623, 6.817, 15.064], [6.478, 7.404, 10.959], [0.232, 0.946, 11.743], [6.388, 6.367, 6.392], [8.496, 9.01, 11.685], [8.786, 3.986, 8.985], [4.925, 8.612, 6.47], [10.3, 4.277, 9.476], [4.45, 1.598, 8.962], [5.206, 7.167, 7.153], [8.504, 4.752, 14.55], [5.641, 7.363, 8.718], [8.546, 9.056, 5.552], [4.768, 4.834, 13.805], [4.771, 2.083, 7.448], [7.656, 3.997, 5.857], [1.003, 5.334, 9.758], [1.164, 9.407, 5.714], [3.706, 4.853, 8.048], [9.131, 0.048, 5.955], [4.691, 4.836, 9.379], [3.899, 6.18, 7.113], [7.913, 3.488, 10.26], [9.299, 10.493, 7.585], [1.706, 3.333, 17.927], [5.136, 9.619, 10.196], [3.631, 2.179, 15.487], [9.624, 7.906, 7.672], [8.608, 9.872, 10.27], [3.543, 5.576, 12.884], [7.323, 7.978, 12.221], [6.176, 8.695, 13.04], [0.422, 7.996, 5.306], [1.356, 9.136, 12.726], [6.167, 5.485, 13.325], [6.168, 8.455, 9.74], [3.931, 3.467, 7.217], [6.352, 2.299, 7.316], [4.395, 0.877, 6.405], [0.125, 0.099, 5.249], [2.744, 9.601, 5.455], [2.101, 7.416, 15.264], [5.837, 2.152, 13.622], [9.46, 7.758, 6.036], [9.906, 7.876, 15.0], [7.792, 2.586, 6.663], [8.871, 6.288, 5.816], [0.246, 5.692, 16.199], [7.521, 9.184, 9.28], [8.243, 6.826, 12.874], [8.246, 1.367, 5.673], [5.711, 9.718, 14.214], [8.867, 2.793, 7.874], [2.553, 10.456, 10.716], [2.251, 5.004, 8.747], [7.91, 5.144, 8.197], [1.898, 5.013, 12.872], [3.472, 9.816, 8.228], [10.121, 9.52, 9.751], [4.795, 0.687, 19.59], [5.107, 9.094, 19.676], [1.515, 9.533, 23.749], [6.929, 2.243, 12.398], [1.026, 7.289, 19.329], [9.48, 2.141, 14.412], [6.442, 2.442, 15.112], [6.758, 6.035, 23.751], [2.687, 9.738, 20.039], [8.641, 4.956, 17.497], [1.83, 7.783, 21.932], [9.573, 9.538, 23.699], [9.569, 6.042, 23.706], [1.576, 1.888, 18.539], [4.558, 5.042, 15.369], [5.61, 0.785, 23.32], [4.36, 4.292, 21.739], [8.202, 6.038, 22.229], [8.14, 9.376, 20.012], [10.013, 8.582, 19.704], [4.36, 0.785, 21.734], [7.086, 4.287, 21.936], [9.547, 3.862, 16.034], [7.085, 0.786, 21.935], [3.038, 5.895, 20.18], [4.316, 6.045, 23.697], [8.774, 6.111, 19.809], [6.262, 5.619, 20.032], [5.614, 4.287, 23.323], [8.54, 0.871, 18.888], [7.084, 7.787, 21.938], [7.665, 4.374, 19.188], [1.833, 0.785, 21.932], [9.612, 0.787, 21.745], [9.572, 2.536, 23.7], [6.759, 9.537, 23.751], [1.83, 4.289, 21.926], [2.948, 9.534, 22.215], [4.317, 9.538, 23.688], [2.024, 10.489, 18.066], [6.389, 7.659, 19.446], [0.367, 0.785, 23.326], [9.611, 4.289, 21.746], [5.61, 7.786, 23.324], [0.717, 4.334, 18.695], [0.368, 4.286, 23.327], [9.522, 7.877, 17.85], [0.365, 7.784, 23.33], [2.792, 8.582, 17.625], [1.514, 6.032, 23.75], [0.031, 10.309, 19.037], [1.515, 2.539, 23.743], [1.011, 3.184, 16.374], [4.019, 2.596, 20.044], [1.892, 2.018, 14.872], [2.95, 6.036, 22.218], [8.2, 9.537, 22.228], [4.317, 2.537, 23.688], [10.286, 6.0, 18.351], [6.759, 2.536, 23.747], [8.767, 2.398, 17.238], [8.616, 10.284, 17.095], [8.202, 2.536, 22.226], [3.18, 7.836, 19.4], [2.949, 2.538, 22.213], [6.829, 7.998, 17.605], [8.308, 2.648, 19.995], [9.612, 7.784, 21.745], [3.196, 4.022, 17.86], [4.416, 4.557, 19.602], [8.284, 8.408, 16.333], [4.359, 7.785, 21.736], [6.598, 0.918, 18.85], [10.468, 7.647, 11.879], [2.355, 9.368, 14.657], [5.949, 3.866, 18.208], [9.027, 1.924, 12.315], [3.869, 0.69, 17.9], [6.332, 2.088, 10.138], [5.298, 0.63, 13.532], [4.742, 3.3, 13.252], [7.142, 6.988, 15.27], [4.839, 3.277, 16.615], [7.078, 9.876, 15.089], [4.533, 7.289, 16.385], [4.696, 6.752, 18.529], [2.391, 0.797, 13.312], [3.944, 6.155, 10.721], [1.548, 0.252, 15.986], [8.06, 1.164, 15.679], [8.143, 0.871, 10.557]]}, "structure_after_r2SCAN": {"cell_angstrom": [10.5, 10.5, 29.0], "elements": "O O O O Si Si O Si Si Si Si O O Si O O O O Si O O O Si O O O Si Si O Si Si Si Si O O O O Si O O O Si O Si O O O O Si O O O O O O Si Si O Si O O O O O Si O O O O Si O O Hf O O O O O O O O O O O O O O Hf O Hf O Hf O O Hf O O O O O Hf Hf O Hf O O O O O Hf O Hf Hf Hf O Hf O Hf O Hf O O O O O O Hf Hf Hf O Hf O O O Hf Hf Hf O O O O Hf Hf O O Ca In O In O In O O O In O Ca O O In O In O", "tags": "1110011010111111010010010010010001010111011110111000001101001110101001011121111211222112221122121211212122222221122212121212111222121121211211121111111111111111111", "positions_angstrom": [[1.552, 3.712, 13.405], [0.772, 6.196, 13.352], [3.205, 7.929, 10.24], [1.158, 9.436, 7.326], [10.282, 9.322, 8.132], [7.454, 6.014, 14.009], [4.408, 9.111, 14.848], [3.871, 9.848, 6.64], [1.515, 0.153, 11.958], [7.702, 5.45, 6.592], [3.498, 9.476, 9.826], [1.833, 5.103, 11.15], [0.415, 6.828, 9.881], [0.58, 6.924, 14.906], [6.484, 7.415, 10.902], [0.129, 0.928, 11.606], [6.388, 6.367, 6.392], [8.419, 9.107, 11.643], [8.786, 3.986, 8.985], [4.925, 8.612, 6.47], [10.298, 4.307, 9.451], [4.45, 1.598, 8.962], [5.206, 7.167, 7.153], [8.396, 4.8, 14.419], [5.641, 7.363, 8.718], [8.546, 9.056, 5.552], [4.742, 4.835, 13.726], [4.771, 2.083, 7.448], [7.656, 3.997, 5.857], [0.993, 5.389, 9.715], [1.164, 9.407, 5.714], [3.706, 4.853, 8.048], [9.131, 0.048, 5.955], [4.7, 4.84, 9.367], [3.899, 6.18, 7.113], [7.943, 3.482, 10.28], [9.299, 10.493, 7.585], [1.708, 3.542, 17.708], [5.127, 9.642, 10.168], [3.575, 2.341, 15.154], [9.624, 7.906, 7.672], [8.572, 9.916, 10.208], [3.494, 5.626, 12.859], [7.277, 8.041, 12.168], [6.069, 8.731, 12.913], [0.422, 7.996, 5.306], [1.326, 9.189, 12.673], [6.092, 5.561, 13.18], [6.161, 8.481, 9.711], [3.931, 3.467, 7.217], [6.352, 2.299, 7.316], [4.395, 0.877, 6.405], [0.125, 0.099, 5.249], [2.744, 9.601, 5.455], [2.071, 7.454, 15.134], [5.696, 2.154, 13.493], [9.46, 7.758, 6.036], [9.881, 7.996, 14.793], [7.792, 2.586, 6.663], [8.871, 6.288, 5.816], [0.17, 5.815, 16.026], [7.508, 9.19, 9.21], [8.205, 6.888, 12.795], [8.246, 1.367, 5.673], [5.64, 9.772, 14.082], [8.867, 2.793, 7.874], [2.49, 10.45, 10.626], [2.251, 5.004, 8.747], [7.91, 5.144, 8.197], [1.852, 5.108, 12.781], [3.472, 9.816, 8.228], [10.09, 9.511, 9.738], [4.902, 0.919, 19.347], [5.182, 9.374, 19.378], [1.711, 9.768, 23.478], [6.815, 2.165, 12.27], [1.083, 7.462, 19.067], [9.45, 2.241, 14.162], [6.346, 2.428, 14.96], [6.954, 6.27, 23.481], [2.799, 10.007, 19.734], [8.647, 5.051, 17.366], [2.026, 8.018, 21.662], [9.769, 9.773, 23.429], [9.765, 6.277, 23.436], [1.596, 2.114, 18.36], [4.625, 4.985, 15.289], [5.806, 1.02, 23.05], [4.556, 4.527, 21.468], [8.398, 6.274, 21.959], [8.272, 9.625, 19.752], [10.112, 8.802, 19.424], [4.556, 1.02, 21.463], [7.281, 4.522, 21.665], [9.524, 3.992, 15.875], [7.28, 1.022, 21.665], [3.106, 6.136, 19.917], [4.512, 6.28, 23.426], [8.774, 6.317, 19.636], [6.233, 5.831, 19.809], [5.81, 4.522, 23.053], [8.623, 1.074, 18.658], [7.28, 8.022, 21.668], [7.631, 4.562, 19.049], [2.029, 1.02, 21.661], [9.808, 1.022, 21.475], [9.768, 2.772, 23.43], [6.954, 9.772, 23.481], [2.026, 4.524, 21.656], [3.144, 9.77, 21.945], [4.513, 9.773, 23.418], [2.097, 10.764, 17.857], [6.397, 7.86, 19.322], [0.563, 1.02, 23.056], [9.807, 4.524, 21.476], [5.805, 8.021, 23.054], [0.748, 4.54, 18.494], [0.564, 4.521, 23.057], [9.601, 8.038, 17.606], [0.561, 8.019, 23.06], [2.802, 8.868, 17.338], [1.71, 6.267, 23.479], [0.13, 10.505, 18.709], [1.71, 2.774, 23.472], [1.004, 3.34, 16.176], [4.027, 2.805, 19.822], [1.813, 2.116, 14.666], [3.146, 6.272, 21.948], [8.396, 9.772, 21.957], [4.513, 2.772, 23.417], [10.264, 6.162, 18.184], [6.954, 2.771, 23.477], [8.827, 2.479, 16.989], [8.62, 10.406, 16.866], [8.398, 2.771, 21.956], [3.178, 8.066, 19.086], [3.145, 2.773, 21.943], [6.951, 8.072, 17.493], [8.404, 2.844, 19.739], [9.808, 8.019, 21.475], [3.201, 4.196, 17.623], [4.429, 4.765, 19.351], [8.289, 8.541, 16.156], [4.555, 8.02, 21.465], [6.677, 1.155, 18.584], [10.406, 7.747, 11.811], [2.341, 9.417, 14.644], [5.96, 3.994, 18.029], [8.977, 2.077, 12.094], [3.988, 1.11, 17.596], [6.262, 2.077, 10.162], [5.135, 0.643, 13.385], [4.711, 3.364, 13.023], [7.063, 7.076, 15.132], [4.767, 3.044, 16.615], [7.038, 9.961, 14.893], [4.762, 7.22, 16.15], [4.719, 7.011, 18.302], [2.323, 0.902, 13.139], [3.99, 6.159, 10.737], [1.514, 0.404, 15.824], [8.049, 1.268, 15.442], [8.1, 0.921, 10.386]]}, "run_times": ["melt and quench of 2 cells with the learned potential PET-MAD, 64 runs (163 atoms): 2,152 to 5,158 s each on 4 vCPUs (AMD EPYC, Intel Xeon).", "r²SCAN relaxation, 127 runs (163 atoms): 127 to 1,056 s each on 16 vCPUs (AMD EPYC, Intel Xeon).", "HSE06 single point, 4 runs (163 atoms): 449 to 488 s each on 16 vCPUs (AMD EPYC)."]}